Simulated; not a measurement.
{"formula": "C6H12N2O8S3Zn", "space_group": "P2_1", "property": "band gap under pressure", "method": {"name": "r²SCAN+rVV10, from cells of slightly less and more volume with the shape and atoms relaxed, at 0 K", "program": "dft", "known_error": "In our tests of r²SCAN on nine mostly stiff crystals without moments, the gap's dE/d ln V was on average 1.0 eV from the measured one and its dE/dP 7 meV per GPa, though a soft crystal's error per GPa can be many times that."}, "notes": ["Its molecules, chains or layers are only weakly bound to one another, so the modulus, and any slope per GPa, is rough.", "The remaining notes are on the crystal's structure and ground state.", "The gap in r²SCAN+rVV10 is typically 20 to 30% too narrow, by our tests."], "values": {"gap_slope_with_pressure_meV_per_GPa": -47.4, "gap_slope_with_log_volume_eV": 1.06, "least_direct_gap_slope_with_log_volume_eV": 1.11, "hydrostatic_bulk_modulus_GPa": 22.4}, "structure": {"cell": {"a": 5.028, "b": 9.169, "c": 13.575, "beta": 94.44}, "sites": [["N", "2a", 0.0638, 0, 0.2946], ["N", "2a", 0.1181, 0.5672, 0.6506], ["H", "2a", 0.0386, 0.5691, 0.9484], ["H", "2a", 0.0597, 0.077, 0.1652], ["H", "2a", 0.1814, 0.1164, 0.8785], ["H", "2a", 0.2243, 0.0412, 0.7783], ["H", "2a", 0.329, 0.3914, 0.0159], ["H", "2a", 0.3019, 0.6879, 0.735], ["H", "2a", 0.3025, 0.509, 0.0939], ["H", "2a", 0.3699, 0.3095, 0.4272], ["H", "2a", 0.3293, 0.3323, 0.8354], ["H", "2a", 0.455, 0.9773, 0.1864], ["H", "2a", 0.4454, 0.9311, 0.6404], ["H", "2a", 0.4463, 0.2781, 0.2193], ["Zn", "2a", 0.1135, 0.8318, 0.8833], ["C", "2a", 0.1583, 0.8793, 0.3354], ["C", "2a", 0.132, 0.4348, 0.3188], ["C", "2a", 0.1603, 0.4958, 0.5699], ["C", "2a", 0.2733, 0.8105, 0.0923], ["C", "2a", 0.3688, 0.4193, 0.3956], ["C", "2a", 0.4653, 0.8588, 0.1784], ["O", "2a", 0.0495, 0.7624, 0.1066], ["O", "2a", 0.061, 0.0139, 0.666], ["O", "2a", 0.0595, 0.1293, 0.1019], ["O", "2a", 0.1572, 0.3585, 0.2417], ["O", "2a", 0.1934, 0.4527, 0.0455], ["O", "2a", 0.2869, 0.0399, 0.8497], ["O", "2a", 0.3631, 0.8281, 0.0076], ["O", "2a", 0.3833, 0.7332, 0.7958], ["S", "2a", 0.0243, 0.8373, 0.4463], ["S", "2a", 0.4058, 0.7706, 0.293], ["S", "2a", 0.3981, 0.5528, 0.4927]], "relaxed_in": "r²SCAN+rVV10", "starting_structure": "a measured one from the Crystallography Open Database"}, "ground_state": {"method": "r²SCAN+rVV10", "program": "dft", "energy_above_hull_meV_per_atom": 173, "band_gap_eV": 3.28, "magnetic_order": "none"}, "notes_on_the_results": {"notes": ["With 2% less and more volume (steps of 0.02 in ln V), and the shape and atoms relaxed, the pressure changes by +0.48 and −0.41 GPa, which is a bulk modulus of 22.4 GPa. Each 1% of volume changes a by 0.35%, b by 0.48% and c by 0.17%, and the angles too.", "The r²SCAN+rVV10 gap changes by −23 meV when squeezed and by +20 meV when stretched, so dE/d ln V is 1.06 eV and dE/dP is −47.4 meV per GPa.", "The least direct gap changes by −23 meV when squeezed and by +21 meV when stretched, so its dE/d ln V is 1.11 eV and its dE/dP is −49.6 meV per GPa.", "The remaining notes are on the crystal's structure and ground state.", "Its volume ends 6% smaller than in the measured structure from which it began. The calculation leaves out thermal and zero-point expansion."]}, "run_times": {"this_property": ["r²SCAN+rVV10 relaxation in a fixed cell, 9 runs (64 atoms, 72 k-points): from 44 s (1 step) to 3.3 min (10 steps) on 16 vCPUs (AMD EPYC), summing to 18 min.", "r²SCAN+rVV10 single point with band energies, 3 runs (64 atoms, 16 k-points, bands at 37 k-points): 29 to 30 s each on 16 vCPUs (AMD EPYC), summing to 89 s.", "Together these used 5.3 vCPU-hours."]}}